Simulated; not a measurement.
{"formula": "RbKIn2Br4", "space_group": "P2/m", "property": "electric field gradients and quadrupole couplings", "method": {"name": "r²SCAN+rVV10", "program": "dft", "known_error": "In our tests on 74 crystals, 83 quadrupole couplings of various elements lay typically 10% from the measured ones, and within 25% four times in five, though small ones can be far off."}, "notes": ["The gradients are for atoms at rest. Vzz is the tensor's principal value of largest size. A coupling is the size of eQVzz/h, for the isotope's tabulated quadrupole moment Q (Stone, IAEA, INDC(NDS)-0833, 2021). A site's number counts its element's sites in the structure's order.", "Spin–orbit coupling is left out, which can move the gradients at and beside In. In our tests it moved some heavy elements' by next to nothing, and Bi's in Bi₂Se₃ by over half.", "The remaining notes are on the crystal's structure and ground state.", "The gap of a halide in r²SCAN+rVV10 is typically 25 to 35% too narrow, by our tests."], "caution": "Some of these results are doubtful; see the notes after them.", "values": {"sites": {"Rb": {"Vzz_1e21_V_per_m2": 0.43, "asymmetry": 0.93, "isotope": "87Rb", "quadrupole_coupling_size_MHz": 1.4, "highest_NQR_line_MHz": 0.796}, "K": {"Vzz_1e21_V_per_m2": 0.2, "asymmetry": 0.91, "isotope": "39K", "quadrupole_coupling_size_MHz": 0.297, "highest_NQR_line_MHz": 0.168}, "In1": {"Vzz_1e21_V_per_m2": -0.23, "asymmetry": 0.1, "isotope": "115In", "quadrupole_coupling_size_MHz": 4.2, "highest_NQR_line_MHz": 0.7}, "In2": {"Vzz_1e21_V_per_m2": 0.23, "asymmetry": 0.39, "isotope": "115In", "quadrupole_coupling_size_MHz": 4.22, "highest_NQR_line_MHz": 0.694}, "Br1": {"Vzz_1e21_V_per_m2": -1.25, "asymmetry": 0.52, "Vzz_axis": "along its bonds to In and Rb", "isotope": "79Br", "quadrupole_coupling_size_MHz": 9.33, "highest_NQR_line_MHz": 4.87}, "Br2": {"Vzz_1e21_V_per_m2": 1.26, "asymmetry": 0.26, "Vzz_axis": "towards a neighbouring K", "isotope": "79Br", "quadrupole_coupling_size_MHz": 9.38, "highest_NQR_line_MHz": 4.74}}}, "structure": {"cell": {"a": 8.153, "b": 4.69, "c": 8.132, "beta": 109.38}, "sites": [["Rb", "1a", 0, 0, 0], ["K", "1f", 0, 0.5, 0.5], ["In", "1e", 0.5, 0.5, 0], ["In", "1g", 0.5, 0, 0.5], ["Br", "2m", 0.2491, 0, 0.7439], ["Br", "2n", 0.2536, 0.5, 0.2572]], "relaxed_in": "r²SCAN+rVV10", "starting_structure": "a calculated one from the Alexandria database"}, "ground_state": {"method": "r²SCAN+rVV10", "program": "dft", "energy_above_hull_meV_per_atom": 59, "magnetic_order": "none"}, "notes_on_the_results": {"notes": ["By Löwdin's projections, Br1's p orbital along the axis of Vzz holds 1.86 electrons, and the two across it 1.86 each on average; Br2's p orbital along the axis of Vzz holds 1.85 electrons, and the two across it 1.85 each on average. These counts move charge from anions to cations, so they compare only between sites with like neighbours, and to about 0.03 electron. In our tests an imbalance of under 0.2 electron followed the gradient poorly.", "Where the asymmetry is near 1, Vzz's sign and axis say little."]}, "run_times": {"this_property": ["r²SCAN+rVV10 single point with electric field gradients (8 atoms, 120 k-points): 23 s on 4 vCPUs (Intel Xeon).", "r²SCAN+rVV10 single point (8 atoms, 120 k-points): 31 s on 4 vCPUs (Intel Xeon).", "Together these used 3.6 vCPU-minutes."]}}